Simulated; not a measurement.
{"formula": "Zr2Ni", "space_group": "I4/mcm", "property": "relaxed structure and ground state", "method": {"name": "PBE", "program": "dft", "in_general": "The crystal is relaxed with density functional theory in a plane-wave PAW code, using PBE, a GGA functional, with spin. DFT starts from a learned potential's guess (PET-MAD or PET-OMat) where that lies near the starting structure, and from the starting structure too where the guess goes far. A few collinear magnetic orders are tried wherever a moment survives, and the relaxation keeps the starting symmetry unless such an order lowers it. All this is at 0 K, for perfectly ordered crystals, without zero-point energy, spin–orbit coupling, a Hubbard U or long-range dispersion forces."}, "values": {"volume_Å3_per_atom": 18.46, "density_g_per_cm3": 7.23, "formation_energy_eV_per_atom": -0.337, "band_gap_eV": 0.0, "magnetic_order": "none"}, "structure": {"cell": {"a": 6.505, "c": 5.235}, "sites": [["Zr", "8h", 0.1633, 0.6633, 0], ["Ni", "4a", 0, 0, 0.25]], "relaxed_in": "PBE", "starting_structure": "a measured one from the Crystallography Open Database", "before_relaxation": {"space_group": "I4/mcm", "cell": {"a": 6.487, "c": 5.266}, "sites": [["Zr", "8h", 0.1641, 0.6641, 0], ["Ni", "4a", 0, 0, 0.25]]}}, "measured": ["Measured at an unlisted temperature: a = 6.487 Å and c = 5.266 Å (Zeitschrift für Physikalische Chemie (Frankfurt Am Main) 163, 219, 1989; COD 1539772). The relaxed volume is the same. In the measured cell, the relaxed fractional coordinates put every atom within 0.01 Å of its measured place."], "notes_on_the_results": {"notes": ["Relaxed Zr₂Ni: space group I4/mcm, 6 atoms in the primitive cell, 18.46 Å³ per atom, 7.23 g/cm³", "Neighbours: Zr has 4 Ni at 2.76 Å and 11 Zr at 3.00 to 3.44 Å. Ni has 2 Ni at 2.62 Å and 8 Zr at 2.76 Å.", "Formation energy: −0.337 eV per atom, from hcp Zr (space group P6_3/mmc) and ferromagnetic fcc Ni (space group Fm-3m).", "Magnetism: no moments. No lower state came from starting with parallel or opposed spins.", "Band gap (PBE): none, so it is a metal. The density of states at the Fermi level, averaged over about 0.1 eV, is 1.11 per eV per atom."]}, "run_times": {"this_calculation": ["PBE single point, 17 runs: from 7 s (6 atoms, 320 k-points, light settings) to 1.7 min (6 atoms, 7×7×7 k-mesh, spin-polarised, light settings) on 4 vCPUs (Intel Xeon), summing to 13 min.", "PBE relaxation (6 atoms, 7×7×7 k-mesh, 6 steps): 49 s on 4 vCPUs (Intel Xeon).", "PBE single point with band energies (6 atoms, 360 k-points, bands at 216 k-points): 13 s on 4 vCPUs (Intel Xeon).", "Together these used 56 vCPU-minutes."]}}